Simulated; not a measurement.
{"formula": "ScFeC", "space_group": "C2/m", "property": "Bader charges", "method": {"name": "r²SCAN, with Bader's analysis of the density", "program": "our DFT code", "known_error": "In our tests on over 100 crystals, our DFT code's and VASP's mean charges of an element differed by 0.01 e in the median, and by about 0.3 e at most, in perchlorates, where our DFT code's match a calculation with all the electrons."}, "notes": ["A Bader charge is not an oxidation state: in a salt it's usually smaller, and in an alloy it also counts how the atoms share the space.", "Our own script averages the atoms' charges, and gives any maximum of the density on a bond between two like atoms of a non-metal or metalloid to those atoms.", "Electrons between the atoms, as in an electride, count as an atom's unless the density has a maximum there.", "The remaining notes are on the crystal's structure and ground state.", "r²SCAN puts the magnetic metals Cr, Fe and Co too low in energy beside many of their compounds, so one that has been made can seem unstable, most of all where that element is among its competing phases.", "r²SCAN can give a metal moments that are too large, or that the real one lacks, and can choose the wrong order."], "values": {"mean_charges_e": {"Sc": 1.56, "Fe": 0.03, "C": -1.6}, "mean_basin_volumes_Å3": {"Sc": 10.0, "Fe": 12.6, "C": 12.3}}, "structure": {"cell": {"a": 9.067, "b": 3.064, "c": 5.916, "beta": 121.61}, "sites": [["Sc", "4i", 0.0744, 0, 0.344], ["Fe", "4i", 0.3103, 0, 0.9167], ["C", "4i", 0.3168, 0, 0.2823]], "relaxed_in": "r²SCAN", "starting_structure": "a calculated one from the Alexandria database"}, "ground_state": {"method": "r²SCAN", "program": "our DFT code", "energy_above_hull_meV_per_atom": 203, "magnetic_order": "antiferromagnetic"}, "run_times": {"this_property": ["Our DFT code, r²SCAN single point with Bader charges (12 atoms, 900 k-points, spin-polarised): 70 s on 16 vCPUs (Intel Xeon)."]}}